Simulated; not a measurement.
{"formula": "Pb4Zr3TiO12", "space_group": "Pm", "property": "piezoelectric response", "method": {"name": "r²SCAN, from the Berry phases and stresses of strained cells, the Born charges and the vibrations at Γ, at 0 K", "program": "dft", "known_error": "In our tests of r²SCAN on three crystals like wurtzite, d₃₃ was 2 to 20% from the measured one, and a soft crystal's coefficients, or those whose electrons' and atoms' parts largely cancel, can be much further off."}, "notes": ["The coefficients are the independent ones of one domain, in Voigt's notation, with x along a and y in the plane of a and b. e is for a held strain, and d for a free crystal.", "The values leave out spin–orbit coupling.", "The remaining notes are on the crystal's structure and ground state.", "In a wide-gap oxide of Ti, V, Nb, Ta, Mo or W, the gap in r²SCAN is typically 0 to 15% below the measured edge of absorption, by our tests.", "With spin–orbit coupling a gap in r²SCAN is usually too narrow, so it needn't be nearer the real one than the gap without."], "values": {"largest_longitudinal_e_C_per_m2": 5.15, "largest_longitudinal_d_pC_per_N": 84.1, "largest_shear_d_pC_per_N": 185, "size_of_hydrostatic_d_pC_per_N": 14.6, "largest_longitudinal_g_mV_m_per_N": 100, "largest_thickness_coupling_k2_percent": 27.6, "largest_shear_thickness_coupling_k2_percent": 52.2, "largest_clamped_film_e31f_C_per_m2": 6.47, "largest_harvesting_figure_GPa": 57.4, "e_C_per_m2": {"e11": -4.71, "e12": 0.0, "e13": 2.27, "e15": 0.19, "e24": 3.36, "e26": -2.36, "e31": -2.28, "e32": 1.98, "e33": 5.02, "e35": -0.19}, "d_pC_per_N": {"d11": -78.7, "d12": 15.1, "d13": 51.6, "d15": 7.0, "d24": 73.7, "d26": -55.3, "d31": -69.9, "d32": 17.1, "d33": 61.1, "d35": -2.8}, "elastic_constants_GPa": {"C11": 152, "C12": 98.8, "C13": 110, "C22": 243, "C23": 78.1, "C33": 187, "C44": 55.2, "C55": 69.3, "C66": 59.5, "C15": 15.9, "C25": 10.5, "C35": 15.4, "C46": 12.7}}, "structure": {"cell": {"a": 4.212, "b": 11.591, "c": 5.823, "beta": 91.01}, "sites": [["Pb", "1a", 0, 0, 0], ["Pb", "1b", -0.0028, 0.5, -0.0048], ["Pb", "2c", 0.9923, 0.2619, 0.4875], ["Zr", "1a", 0.5539, 0, 0.4537], ["Zr", "2c", 0.552, 0.2543, 0.9497], ["Ti", "1b", 0.532, 0.5, 0.451], ["O", "1a", 0.0767, 0, 0.4091], ["O", "1b", 0.1089, 0.5, 0.4264], ["O", "2c", 0.0753, 0.2604, 0.916], ["O", "2c", 0.6038, 0.1205, 0.1707], ["O", "2c", 0.6057, 0.3793, 0.6688], ["O", "2c", 0.6053, 0.1352, 0.6739], ["O", "2c", 0.6121, 0.3836, 0.1927]], "relaxed_in": "r²SCAN", "starting_structure": "a calculated one from the Materials Project"}, "ground_state": {"method": "r²SCAN", "program": "dft", "energy_above_hull_meV_per_atom": 31, "magnetic_order": "none"}, "notes_on_the_results": {"notes": ["The longitudinal e is largest in size along (x, y, z) = (0.00, 0.46, 0.89), at +5.15 C/m². Of that, −0.28 comes from the electrons with the atoms held, and +5.43 from the atoms' shifts.", "A plate's most nearly longitudinal thickness vibration has a coupling k² of up to 27.6%, with the plate's normal along (x, y, z) = (−0.99, 0.00, 0.13). Along it, the static permittivity with the cell held is 37.8, and the stiffness against stretching is 147 GPa. A shear thickness vibration's k² is up to 52.2%, with the normal along (x, y, z) = (0.75, 0.00, 0.67). Its motion is along (x, y, z) = (0.71, 0.00, −0.70), with an e of 5.03 C/m² in size and a stiffness at zero field of 29.2 GPa. The static permittivity along that normal is 89.4.", "In a film that its substrate holds in the plane, the transverse coefficient e₃₁,f, which is the charge on its faces for a stretch in the plane, is up to 6.47 C/m² in size, with the film's normal along (x, y, z) = (0.96, 0.00, 0.26). With that normal, e₃₁,f is +6.47 C/m² for a stretch along (x, y, z) = (−0.26, 0.00, 0.96), against +4.05 for one across that. Of the +6.47, −0.52 comes from the electrons with the atoms held, and +6.99 from the atoms' shifts. The harvesting figure e₃₁,f²/ε is up to 57.4 GPa, with the normal along (x, y, z) = (1.00, 0.00, 0.05), where e₃₁,f is 5.89 C/m² in size and the film's relative permittivity is 68.4.", "In size, the largest longitudinal d is 84.1 pC/N, along (x, y, z) = (0.99, 0.00, 0.16). The largest voltage coefficient g of a plate with electrodes on its faces, which is d over the free crystal's permittivity, both along its normal, is 100 mV m/N, along (x, y, z) = (−0.96, 0.00, 0.27). The largest shear coefficient of any cut is 185 pC/N in size, with the field along (x, y, z) = (0.71, 0.00, 0.70), and the shear in a plane that contains the field. The hydrostatic coefficient, which is the polarisation that an equal pressure on all sides gives, is 14.6 pC/N in size."]}, "run_times": {"this_property": ["r²SCAN DFPT Γ-point phonons, permittivity and Born charges with their ground state (20 atoms, 40 k-points, further k-points of its own for the field's response): 7 s on one H100 GPU.", "r²SCAN DFPT Γ-point phonons with their ground state (20 atoms, 150 k-points): 8 s on one H100 GPU.", "r²SCAN single point with Berry-phase polarisation, 5 runs (20 atoms, 90 k-points): 1.7 to 2.4 min each on 4 vCPUs (AMD EPYC), summing to 11 min.", "r²SCAN single point with Berry-phase polarisation, 4 runs (20 atoms, 90 k-points): 56 to 78 s each on 16 vCPUs (AMD EPYC), summing to 4.6 min.", "Together these used 1.9 vCPU-hours and 15 s of an H100."]}}